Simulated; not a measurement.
{"formula": "CdSiAs2", "space_group": "I-42d", "property": "vacancy", "of": {"defect": "Cd vacancy", "charge": 0}, "method": {"name": "r²SCAN supercell, relaxed in a fixed cell", "program": "dft", "known_error": "In 25 pure metals the vacancy's energy was 0.3 eV from the measured one on average and up to 1.1 eV off, and five vacancies other than O's in compounds with a gap were 0.2 to 1.1 eV too low; no alloy or metallic compound was checked, and of magnetic compounds only two oxides, whose O vacancies were 0.3 and 0.9 eV too high."}, "notes": ["It is in a supercell of 64 atoms that repeats every 11.8 Å.", "In the compound the chemical potential of Cd is at most its element's, and wherever it is lower, the vacancy costs less by as much.", "This functional tends to spread holes that may really be localised, with a distortion and a deep level, and no starting structure was made to localise a single one.", "Only the neutral defect was calculated, though in a crystal with a gap a charged one may cost less."], "caution": "Some of these results are doubtful; see the notes after them.", "values": {"formation_energy_with_its_atom_put_in_its_element_eV": 2.29, "the_same_with_no_atom_moved_eV": 2.9, "element_as": "hcp Cd (space group P6_3/mmc)", "change_of_net_moment_muB": null}, "structure": {"cell": {"a": 5.918, "c": 10.937}, "sites": [["Cd", "4a", 0, 0, 0], ["Si", "4b", 0, 0, 0.5], ["As", "8d", 0.2905, 0.25, 0.125]], "relaxed_in": "r²SCAN", "starting_structure": "a calculated one from the Materials Project"}, "ground_state": {"method": "r²SCAN", "program": "dft", "energy_above_hull_meV_per_atom": 0, "magnetic_order": "none"}, "notes_on_the_results": {"notes": ["Relaxing moves the nearest atoms: 4 As by 0.28 Å inwards.", "It has no moment. A state with 1.6 μB lies 0.03 eV lower in this cell. It was set aside, since it lies higher once each has its estimated correction for band filling. That estimate is rough for such a vacancy, so its moment is unsure. The crystal's gap in r²SCAN is 1.09 eV, and the vacancy leaves 2.0 holes in the valence band or near it. Electrons or holes crowd the band of so small a cell, and an estimate of that, 0.25 eV, has been taken off the energy. Even so, the vacancy's energy can lie 0.5 eV from a lone one's.", "A learned potential (PET-OMat) gave DFT its first guess, and found no other low minimum by pushing the atoms around this vacancy. From the undistorted crystal, DFT reached the same energy. Two further starting structures for DFT had a new bond between two of the vacancy's anions. Those gave no clearly lower form.", "The remaining notes are on the crystal's structure and ground state.", "At its size, the gap in r²SCAN is typically 20 to 40% too narrow, by our tests, and can be under half the real one."]}, "run_times": {"this_property": ["The learned potential PET-OMat, relaxations of a supercell with a vacancy (63 atoms, 1 defect position): 36 s on 16 vCPUs (AMD EPYC).", "r²SCAN relaxation in a fixed cell, 9 runs (9 k-points): from 33 s (64 atoms, 4 steps) to 2.3 min (63 atoms, spin-polarised, 4 steps) on 16 vCPUs (AMD EPYC), summing to 13 min.", "r²SCAN single point, 10 runs (63 atoms): from 28 s (9 k-points) to 1.7 min (9 k-points, spin-polarised) on 16 vCPUs (AMD EPYC), summing to 9.7 min.", "r²SCAN single point, 2 runs (8 atoms): 9 s (72 k-points) and 11 s (128 k-points) on 4 vCPUs (AMD EPYC).", "Together these used 6.1 vCPU-hours.", "Its runs, timed or not, include those on the perfect crystal, but not any shared ones behind its element's energy."]}}